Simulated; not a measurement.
{"formula": "IrVI6", "space_group": "P-31m", "property": "refractive index and optical absorption", "method": {"name": "r²SCAN+U+rVV10 by independent particles, moved to HSE06's gap, without excitons, local fields, phonons or spin–orbit coupling", "program": "dft", "known_error": "We have no test on magnets, and in our tests on 54 other crystals with direct gaps over 1.2 eV, it missed the refractive index measured below the gap by 3% on average."}, "notes": ["Spin–orbit coupling, which is left out, narrows the band gap by an estimated 0.10 eV, and may move the onsets by as much.", "HSE06 can hold up moments and open a false gap in a compound that is really a metal, as many with one d electron or a mixed valence are.", "The onsets share the error of HSE06's gap. In our tests on 44 magnetic insulators of 3d metals, HSE06 missed the measured gap, mostly an edge of absorption, by 0.7 eV on average, and was usually too wide.", "The remaining notes are on the crystal's structure and ground state.", "In our tests on five chlorides and bromides, the gap in r²SCAN with a U was up to 1.5 eV too narrow.", "r²SCAN+U+rVV10 can choose the wrong magnetic order, or give one to a crystal that really has none."], "caution": "Some of these results are doubtful; see the notes after them.", "structure": {"cell": {"a": 7.057, "c": 6.407}, "sites": [["Ir", "1a", 0, 0, 0], ["V", "1b", 0, 0, 0.5], ["I", "6k", 0.3119, 0, 0.2408]], "relaxed_in": "r²SCAN+U+rVV10 (U = 1 eV on V)", "starting_structure": "a calculated one, made by putting other elements into a structure from the Materials Project or the Crystallography Open Database and relaxing it with the learned potential PET-OMat"}, "values": {"refractive_index_at_long_wavelengths": 2.51, "electronic_permittivity": 6.3, "refractive_index_at_589_nm": 2.61, "refractive_index_at_589_nm_by_polarisation": {"across c": 2.68, "along c": 2.53}, "birefringence_at_long_wavelengths": 0.245, "birefringence_at_589_nm": 0.157, "abbe_number": null, "onset_of_direct_absorption_at_1_per_μm_eV": 1.84, "onset_above_band_gap_eV": 0.1, "onset_of_direct_absorption_at_10_per_μm_eV": 1.92, "direct_absorption_at_589_nm_per_μm": 6.2, "efficiency_of_an_ideal_solar_cell_0.5_μm_thick_by_direct_absorption_percent": 25.2}, "ground_state": {"method": "r²SCAN+U+rVV10", "program": "dft", "energy_above_hull_meV_per_atom": 34, "magnetic_order": "antiferromagnetic", "kind_of_order_is_decided_in_this_method": false}, "notes_on_the_results": {"notes": ["Every transition is moved up by 0.95 eV, which makes the least direct gap 1.76 eV, as in HSE06. The band gap in HSE06 is 1.74 eV, and without phonons nothing is absorbed between the two.", "The transition across r²SCAN+U+rVV10's least direct gap is weak: its Kane energy 2|p|²/m is 0.06 eV, as a mean over polarisations (0.09 across c and 0.00 along c). That is summed over the 2 transitions within about 0.03 eV of the lowest. The first transition at that point whose mean Kane energy is 1 eV or more lies 2.38 eV higher.", "The polarisations' onsets lie close together: their spread, from where one reaches 1 per μm to where all do, is 0.04 eV.", "Up to 9 eV, the mean ε₂, smoothed by 0.1 eV, has 5 peaks, of which the lowest in energy and the most prominent are 2.0 at 2.0 eV, 5.8 at 3.1 eV, 5.6 at 4.4 eV and 6.2 at 5.4 eV.", "Light of 589 nm lies above the direct gap, so the index there is the real part of a complex one, which we haven't tested and which can change fast with the wavelength. The mean index doesn't rise from 656 nm to 486, where it is 3.15 and 2.94, so it has no Abbe number.", "Sunlight (AM1.5G) offers 21.4 mA/cm² above the band gap of 1.74 eV, of which a film 500 nm thick on a mirror, with no reflection at its front, absorbs 19.1. With only the radiative loss of a perfect absorber with that gap, a film's efficiency would be 25.2%. That is as uncertain as the absorption near the edge.", "The shift exceeds the gap that it corrects, so the strength of the absorption near the edge is uncertain. Where that absorption is strong, the index is uncertain too, even at long wavelengths. In a magnet one shift for all transitions is crude, and those within an ion's own shell, which colour many such crystals, are missing. Local fields would lower the index and the absorption most for light polarised perpendicular to its chains. If p, d or f levels of Ir and I form a band edge, spin–orbit coupling mixes them, which can brighten a weak or forbidden transition, though not one that parity forbids.", "The order of its spins splits polarisations that the given structure makes alike, so the spread of the onsets is unsure, and the birefringence may owe something to that order.", "The remaining notes are on the crystal's structure and ground state.", "The magnetic order is undecided, since the lowest states are too close to rank with confidence.", "The gap depends on the order: in r²SCAN+U+rVV10 and on the same k-points, another state, with a net moment of 2.0 μB per formula unit, has a gap that is 0.10 eV narrower."]}, "run_times": {"this_property": ["HSE06 single point with band energies (16 atoms, 18 k-points, bands at 6 k-points, spin-polarised): 52 s on 32 vCPUs (AMD EPYC).", "r²SCAN+U+rVV10 single point with independent-particle optics (16 atoms, 96 k-points, 247 bands, k·p interpolation between the k-points, spin-polarised): 3.7 min on 16 vCPUs (Intel Xeon).", "r²SCAN+U+rVV10 single point with independent-particle optics (16 atoms, 96 k-points, 1 k-point for the optics, 47 empty bands, spin-polarised): 48 s on 16 vCPUs (AMD EPYC).", "Together these used 1.7 vCPU-hours."]}}